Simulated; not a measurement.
{"formula": "Sc6Mg3O", "space_group": "R-3m", "property": "surface energy and work function", "of": {"face": "(0 0 0 1)", "termination": "half a plane of O, with 3 Sc at 1.24 Å beneath it as cut"}, "method": {"name": "r²SCAN on a slab", "program": "dft", "known_error": "In our r²SCAN tests on four faces of Fe and Ni, work functions were 0.25 to 1.0 eV too low, and Fe's mean surface energy matched measurement; other magnets' are untested."}, "notes": ["The slab was started in the crystal's magnetic order, and no other was tried at the face.", "The surface stress is rough: in our test on one face of a metal, it went from 0.8 to 1.9 N/m with the mesh and the thickness.", "The cut leaves half of one plane on each side, and a face that ends in a whole plane can have very different values.", "The cut breaks 22.2 Sc–Mg (3.22 to 3.26 Å), 11.1 Sc–Sc (3.11 to 3.33 Å) and 3.7 Sc–O (2.24 Å) bonds per nm², for the two new faces together.", "The slab is bare and stoichiometric. A learned potential (PET-OMat) chose its cut and starting positions, from which r²SCAN relaxed it. A reconstruction may have been missed, and no other thickness was tried."], "caution": "The crystal's structure or ground state is in some doubt; see the notes after the results.", "structure": {"cell": {"a": 9.685, "c": 15.794}, "sites": [["Sc", "18h", 0.1084, 0.8916, 0.4186], ["Sc", "18h", 0.1111, 0.8889, 0.0788], ["Mg", "18h", 0.1089, 0.8911, 0.7523], ["O", "3a", 0, 0, 0], ["O", "3b", 0, 0, 0.5]], "relaxed_in": "r²SCAN", "starting_structure": "a calculated one from the Alexandria database", "slab": {"atoms": 80, "thickness_A": 10.5, "surface_cell": {"a": 9.69, "b": 16.77, "gamma": 90.0}}}, "values": {"surface_energy_J_per_m2": 1.08, "work_function_eV": 3.71, "tensile_surface_stress_averaged_over_directions_N_per_m": 0.0, "outer_atoms_move_out_from_slab_middle_A": {"O": -0.44}}, "ground_state": {"method": "r²SCAN", "program": "dft", "energy_above_hull_meV_per_atom": 82, "magnetic_order": "ferromagnetic", "kind_of_order_is_decided_in_this_method": false}, "notes_on_the_results": {"notes": ["Another cut of this face gives 1.09 J/m², as the mean of its two sides.", "The remaining notes are on the crystal's structure and ground state.", "The magnetic order is undecided, since the lowest states are too close to rank with confidence. DFT often gives a metal weak moments that the real one lacks, so this one's may not be real."]}, "run_times": {"this_property": ["The learned potential PET-OMat, first guess at the structure, which DFT may not use (20 atoms): 11 s on 4 vCPUs (AMD EPYC).", "The learned potential PET-OMat, screening and relaxations of candidate slabs, 4 runs: from 59 s (at most 96 atoms, 1 face) to 4.6 min (at most 96 atoms, 11 faces) on 16 vCPUs (AMD EPYC), summing to 9.4 min.", "r²SCAN relaxation in a fixed cell, 4 runs (spin-polarised, cell with vacuum): from 2.1 min (40 atoms, 16 k-points, 5 steps) to 8.5 min (80 atoms, 12 k-points, 7 steps) on 16 vCPUs (AMD EPYC), summing to 22 min.", "r²SCAN relaxation in a fixed cell (40 atoms, 20 k-points, spin-polarised, cell with vacuum, 5 steps): 9 s on one H100 GPU.", "r²SCAN single point, 3 runs (spin-polarised): from 7 s (20 atoms, 576 k-points) to 23 s (80 atoms, 32 k-points, cell with vacuum) on one H100 GPU, summing to 41 s.", "r²SCAN single point, 7 runs (spin-polarised): from 2.0 min (20 atoms, 468 k-points) to 7.2 min (80 atoms, 24 k-points, cell with vacuum) on 16 vCPUs, summing to 31 min.", "Together these used 17 vCPU-hours and 50 s of an H100.", "These runs were for 5 cuts of its faces together."]}}